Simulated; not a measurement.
{"formula": "Pb2CoTeO6", "space_group": "R-3", "property": "magnetic ground state among collinear orders", "method": {"name": "r²SCAN+U (U = 2.3 eV on Co)", "program": "dft", "known_error": "On oxides and halides with a U in our tests, it told rightly whether a magnet has a net moment or is an antiferromagnet in 158 of 184, missed measured ordered moments by 0.3 μB on average, and gave an order to 10 of 11 that really have none. Its competing phases and elements may have used one too. Put on one zero, their energies agreed within 0.13 meV per atom in nine of ten, but about one magnetic run in fifty ended in another state."}, "notes": ["The moments are spins alone, and a site's is that within a sphere whose radius is about 0.4 of its atom's shortest bond.", "The values with spin–orbit coupling rest on a further run, with no atom moved and the spins started along c. All the others leave it out.", "In our tests on oxides, the gap in r²SCAN with a U missed measured ones by 0.5 eV on average, and was about as often too wide as too narrow."], "caution": "Some of these results are doubtful; see the notes after them.", "structure": {"cell": {"a": 5.706, "c": 13.754}, "sites": [["Pb", "6c", 0, 0, 0.2529], ["Co", "3a", 0, 0, 0], ["Te", "3b", 0, 0, 0.5], ["O", "18f", 0.0192, 0.4615, 0.2481]], "relaxed_in": "r²SCAN+U (U = 2.3 eV on Co)", "starting_structure": "a calculated one from the Materials Project"}, "values": {"magnetic_order": "antiferromagnetic", "kind_of_order_is_decided_in_this_method": true, "net_moment_μB_per_formula_unit": 0.0, "site_moments_μB": {"Co": [2.63, -2.63]}, "with_spin_orbit": {"sizes_of_spin_moments_μB": {"Co": 2.63}}, "without_it_on_the_same_k_points": {"sizes_of_spin_moments_μB": {"Co": 2.63}}, "list_of_orders": [{"order": "the ground state's order (spins opposed in 2/3 of the Co–Co pairs at 5.65 Å)", "energy_meV_per_magnetic_atom": -13.6}, {"order": "spins opposed in all of the Co–Co pairs at 5.65 Å", "energy_meV_per_magnetic_atom": -10.5}, {"order": "spins opposed in 1/3 of the Co–Co pairs at 5.65 Å", "energy_meV_per_magnetic_atom": -8.8}, {"order": "parallel spins", "energy_meV_per_magnetic_atom": 0}]}, "ground_state": {"method": "r²SCAN+U", "program": "dft", "energy_above_hull_meV_per_atom": 28}, "notes_on_the_results": {"notes": ["By their coarse meshes of k-points, the list's energies can be several meV off.", "Spins are opposed in 2/3 of the Co–Co pairs at 5.65 Å and in 2/3 at 5.71 Å. The spins form alternating (012) layers, 4.0 Å apart.", "This is the lowest state found from five collinear starts. The list's distances and energies, per Co, are from rougher runs with fewer k-points, on the structure relaxed from parallel spins. With the two compared states relaxed and with the full k-points, this state lies 13.8 meV per Co below parallel spins. The list leaves out the state without moments, which lies at +2339.", "In its magnetic order, a distortion shifts atoms by up to 0.01 Å, which is averaged out in the structure that is given.", "The electrons with a U may settle in several states, and this is the lowest that a search found in this cell."]}}